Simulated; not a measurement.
{"material": "amorphous SiO₂/largely crystalline HfO₂ with an oxide layer of 50% Al and 50% Ge", "family": "dipole layers between amorphous silica and largely crystalline hafnia", "design": {"dopant": "Ge", "codopant": "Al", "share": 50}, "added_cations_1e14_per_cm2": {"Al": 3.63, "Ge": 3.63}, "method": "Learned potentials made this structure. NEP89 quenched the two films, and PET-MAD relaxed them, and then, with every mass set to 25 u, melted the middle of the stack at 5000 K, held it at 3200 K for 4.5 ps, cooled it to 1400 K in 9 ps and then to 100 K, and relaxed it. r²SCAN at 500 eV (PAW, Γ point, dipole correction) then relaxed it for up to 12 steps, towards 0.12 eV/Å. Atoms tagged 0 stayed where the potentials put them, and those tagged 2 moved as one body. The undoped stacks' and crystalline oxides' values were calculated beforehand in the DFT code, with the same PAW files. A threshold shift is the vacuum step of a blank, which is the same stack with a layer of HfO₂, less this stack's.", "check_against_measurements": "This method missed its check: for six elements, differences between mean shifts were 0.32 V off, where 0.25 was allowed and predicting no change gives 0.44. That supports a large change's direction, and not its size. The other quantities are unchecked. Measured with Al alone, in other stacks: +40 mV for each 10¹⁴/cm² (Suarez-Segovia et al., IEEE Electron Device Letters), and +0.12 V for 0.56 nm of its oxide (Zheng et al., IEEE Transactions on Electron Devices, 2022). No measured shift was compared for Ge.", "limits": "There is no silicon channel, gate metal or fixed charge, and the layer was put at the interface by hand. The potentials have no explicit long-range electrostatics. PET-MAD's energies favour large dipoles more than r²SCAN's do, so it probably exaggerates differences between layers. The slab's free faces can set its gap. The melt's height is fixed by an assumed volume for each oxide, which the added thickness mostly repeats.", "note": "This is one small glass. Its step scatters from glass to glass by 0.6 to 1.2 V, depending on the layer, so only the mean of many is a prediction. A state's shares are as the DFT code divides it among the atoms, and another division would give other shares.", "zero_of_the_shifts": "The blank only adds HfO₂ to HfO₂, which should shift nothing, yet its vacuum step lies 0.26 ± 0.05 V from that of the stack with no layer, for an unknown cause. So the zero of these shifts is unsure by about that much, and those from the blank were mostly more negative than the measured ones.", "threshold_shift_of_all_cells_V": {"mean": 0.237, "standard_error": 0.084, "cells": 124, "mean_from_the_stack_with_no_layer": 0.502}, "r2SCAN": {"vacuum_step_hafnia_less_silica_eV": -2.273, "slab_gap_eV": 4.124, "highest_filled_state_shares": {"O": 0.96, "Si": 0.03, "Hf": 0.0, "Al": 0.0, "Ge": 0.0}, "lowest_empty_state_shares": {"O": 0.39, "Si": 0.0, "Hf": 0.61, "Al": 0.0, "Ge": 0.0}, "threshold_shift_V": 0.443, "largest_force_left_eV_per_angstrom": 0.059, "dopants": {"Al": {"effective_coordination_number": 4.18, "oxygen_bond_angstrom": 1.807, "share_of_its_oxygens_on_Si": 0.25, "share_of_its_oxygens_on_Hf": 0.69}, "Ge": {"effective_coordination_number": 3.96, "oxygen_bond_angstrom": 1.756, "share_of_its_oxygens_on_Si": 0.29, "share_of_its_oxygens_on_Hf": 0.43}}, "Si_O_Si_bridges": 44, "oxygens_on_one_Si": 8, "O_O_bonds": 0}, "structure_from_the_learned_potentials": {"cell_angstrom": [10.5, 10.5, 29.0], "elements": "O O Si O O Si O O O O Si Si O Si O O Si Si Si O Si O O O Si Si O O O O Si Si O O O O Si O O O O O Si O Si Si O Si O O O O Si O O O O O O O O Si O Si Si Si O O Si O O O O O Hf O O O O O O Hf Hf Hf Hf O Hf Hf O O O O O O O Hf O Hf O O O O O O Hf O Hf Hf O O Hf O Hf O O O O O Hf Hf Hf O O Hf O O O Hf O O O Hf Hf O O Hf O O O O Hf Hf O O O Al Ge O O O Ge O O O O Ge O O Al Ge Al Al O O O O", "tags": "1001110011011110011100101001010001101000000101000011000101100111111101012112212121111221111122222121122112221122212211111111222211122122121122221111111111111111111111", "positions_angstrom": [[0.829, 5.474, 11.832], [4.109, 6.675, 7.511], [1.584, 4.051, 8.034], [9.039, 9.583, 12.384], [7.222, 5.614, 11.06], [1.427, 4.134, 11.159], [2.352, 7.379, 5.758], [8.678, 5.124, 7.651], [3.399, 2.003, 10.04], [8.783, 3.328, 9.753], [1.629, 8.667, 6.479], [7.717, 5.186, 12.54], [0.774, 7.8, 13.114], [1.443, 8.929, 9.643], [6.584, 0.026, 12.668], [1.655, 8.47, 8.105], [7.398, 9.168, 8.567], [0.599, 7.07, 11.708], [8.172, 0.369, 12.887], [2.846, 3.727, 11.839], [3.836, 0.393, 6.336], [2.869, 3.189, 7.566], [7.94, 7.789, 15.199], [0.127, 3.354, 7.87], [8.762, 6.471, 14.885], [7.943, 5.652, 6.287], [7.91, 9.407, 5.467], [0.011, 9.623, 10.011], [6.96, 10.434, 7.647], [1.678, 7.663, 10.623], [5.672, 6.67, 7.931], [6.789, 10.482, 6.026], [5.194, 10.15, 5.786], [2.549, 10.052, 9.891], [4.034, 9.913, 13.053], [5.534, 3.272, 6.693], [9.259, 9.02, 10.882], [0.074, 8.82, 5.991], [6.182, 8.06, 8.627], [6.534, 6.389, 6.6], [7.602, 4.289, 5.415], [2.514, 9.981, 6.084], [3.943, 3.288, 6.337], [4.983, 0.007, 10.521], [9.007, 8.393, 6.193], [5.098, 0.285, 12.142], [3.984, 0.674, 7.942], [2.973, 6.073, 6.505], [8.116, 2.613, 7.318], [3.692, 1.853, 5.582], [0.334, 2.944, 11.348], [1.725, 4.399, 9.601], [9.042, 3.619, 8.166], [3.614, 4.779, 5.683], [7.008, 1.477, 5.382], [4.623, 5.953, 11.337], [8.846, 6.849, 5.64], [2.248, 5.732, 16.35], [8.605, 3.868, 12.392], [8.65, 8.45, 7.792], [5.913, 5.393, 8.899], [3.762, 0.519, 9.538], [8.62, 1.464, 11.746], [9.211, 2.881, 11.272], [4.053, 2.824, 11.262], [5.775, 5.154, 10.482], [9.641, 7.444, 11.039], [5.367, 3.604, 10.705], [7.038, 2.917, 6.152], [7.9, 9.413, 10.067], [1.665, 5.462, 7.256], [4.612, 1.812, 12.391], [0.523, 6.036, 23.612], [4.264, 3.139, 16.014], [2.511, 4.188, 19.514], [8.163, 7.778, 21.603], [5.443, 0.782, 21.798], [9.158, 0.566, 17.765], [8.208, 2.526, 23.557], [4.095, 7.909, 18.057], [0.518, 2.536, 23.617], [5.406, 9.784, 18.257], [2.673, 7.828, 19.525], [0.484, 6.028, 17.588], [5.34, 6.037, 18.396], [0.516, 9.539, 23.618], [6.915, 4.277, 23.184], [8.144, 7.767, 19.412], [9.364, 9.499, 19.916], [1.251, 0.836, 17.831], [3.57, 5.098, 14.051], [6.848, 6.18, 19.772], [8.163, 4.275, 21.599], [8.208, 9.522, 23.563], [5.442, 4.282, 21.794], [1.665, 7.788, 23.189], [0.193, 0.784, 21.801], [2.674, 0.778, 19.423], [2.913, 7.793, 21.602], [3.915, 4.425, 18.118], [9.056, 2.527, 19.729], [8.163, 0.774, 21.605], [5.442, 7.785, 21.796], [6.417, 4.183, 18.348], [5.077, 2.642, 17.841], [0.191, 7.787, 21.802], [4.327, 2.533, 22.084], [6.914, 7.778, 23.187], [7.056, 2.457, 16.481], [10.308, 6.598, 15.474], [1.663, 0.787, 23.192], [8.212, 6.022, 23.558], [9.578, 2.531, 22.086], [4.011, 2.536, 19.817], [5.766, 2.53, 23.612], [2.959, 9.538, 23.562], [1.096, 4.064, 17.919], [1.426, 2.439, 19.787], [8.043, 4.522, 19.555], [0.212, 9.46, 17.776], [0.043, 2.368, 18.144], [9.582, 2.52, 16.235], [2.687, 8.119, 15.019], [8.04, 0.577, 19.523], [2.914, 4.285, 21.598], [2.964, 6.037, 23.553], [2.961, 2.54, 23.56], [9.58, 6.031, 22.086], [1.562, 6.078, 19.39], [6.982, 10.15, 16.746], [4.09, 6.14, 19.992], [9.576, 9.534, 22.089], [6.912, 0.777, 23.189], [4.1, 9.627, 19.943], [5.77, 6.031, 23.608], [4.331, 6.034, 22.08], [9.341, 6.008, 19.989], [0.192, 4.282, 21.8], [1.66, 7.814, 17.525], [1.553, 9.491, 19.495], [1.668, 4.284, 23.187], [4.326, 9.534, 22.087], [5.765, 9.53, 23.615], [2.914, 0.791, 21.605], [8.374, 0.696, 14.439], [8.135, 0.953, 16.158], [4.831, 5.794, 13.091], [5.034, 8.907, 15.774], [9.096, 4.578, 17.794], [6.641, 7.697, 17.749], [8.299, 3.716, 16.401], [5.166, 7.444, 13.522], [4.023, 0.751, 17.839], [8.665, 6.259, 13.284], [8.02, 5.123, 15.465], [3.689, 4.751, 15.796], [6.32, 1.233, 18.803], [0.263, 9.342, 15.842], [0.818, 8.065, 14.801], [4.205, 8.682, 14.243], [3.205, 7.327, 16.563], [6.749, 8.504, 16.139], [9.609, 7.663, 17.994], [6.846, 9.405, 19.643], [4.7, 6.157, 16.333], [6.321, 4.901, 13.356]]}, "structure_after_r2SCAN": {"cell_angstrom": [10.5, 10.5, 29.0], "elements": "O O Si O O Si O O O O Si Si O Si O O Si Si Si O Si O O O Si Si O O O O Si Si O O O O Si O O O O O Si O Si Si O Si O O O O Si O O O O O O O O Si O Si Si Si O O Si O O O O O Hf O O O O O O Hf Hf Hf Hf O Hf Hf O O O O O O O Hf O Hf O O O O O O Hf O Hf Hf O O Hf O Hf O O O O O Hf Hf Hf O O Hf O O O Hf O O O Hf Hf O O Hf O O O O Hf Hf O O O Al Ge O O O Ge O O O O Ge O O Al Ge Al Al O O O O", "tags": "1001110011011110011100101001010001101000000101000011000101100111111101012112212121111221111122222121122112221122212211111111222211122122121122221111111111111111111111", "positions_angstrom": [[0.921, 5.577, 11.82], [4.109, 6.675, 7.511], [1.584, 4.051, 8.034], [9.107, 9.675, 12.351], [7.32, 5.732, 11.029], [1.488, 4.218, 11.158], [2.352, 7.379, 5.758], [8.678, 5.124, 7.651], [3.511, 2.101, 10.031], [8.801, 3.397, 9.759], [1.629, 8.667, 6.479], [7.842, 5.33, 12.509], [0.897, 7.936, 13.07], [1.492, 9.013, 9.618], [6.662, 0.127, 12.67], [1.655, 8.47, 8.105], [7.398, 9.168, 8.567], [0.695, 7.172, 11.681], [8.257, 0.471, 12.844], [2.908, 3.812, 11.836], [3.836, 0.393, 6.336], [2.869, 3.189, 7.566], [8.151, 8.04, 15.074], [0.127, 3.354, 7.87], [8.949, 6.696, 14.803], [7.943, 5.652, 6.287], [7.91, 9.407, 5.467], [0.052, 9.701, 9.977], [6.96, 10.434, 7.647], [1.766, 7.76, 10.601], [5.672, 6.67, 7.931], [6.789, 10.482, 6.026], [5.194, 10.15, 5.786], [2.574, 10.157, 9.887], [4.101, 10.058, 12.996], [5.534, 3.272, 6.693], [9.312, 9.09, 10.85], [0.074, 8.82, 5.991], [6.182, 8.06, 8.627], [6.534, 6.389, 6.6], [7.602, 4.289, 5.415], [2.514, 9.981, 6.084], [3.943, 3.288, 6.337], [5.053, 0.099, 10.5], [9.007, 8.393, 6.193], [5.189, 0.408, 12.107], [3.984, 0.674, 7.942], [2.973, 6.073, 6.505], [8.116, 2.613, 7.318], [3.692, 1.853, 5.582], [0.383, 3.043, 11.369], [1.752, 4.432, 9.592], [9.042, 3.619, 8.166], [3.614, 4.779, 5.683], [7.008, 1.477, 5.382], [4.733, 6.109, 11.307], [8.846, 6.849, 5.64], [2.446, 5.972, 16.303], [8.663, 3.967, 12.391], [8.65, 8.45, 7.792], [5.913, 5.393, 8.899], [3.809, 0.598, 9.538], [8.67, 1.556, 11.699], [9.265, 2.978, 11.266], [4.13, 2.925, 11.269], [5.862, 5.25, 10.487], [9.729, 7.526, 11.024], [5.46, 3.719, 10.79], [7.038, 2.917, 6.152], [7.928, 9.428, 10.059], [1.665, 5.462, 7.256], [4.704, 1.923, 12.394], [0.754, 6.31, 23.511], [4.465, 3.39, 15.944], [2.733, 4.459, 19.42], [8.394, 8.051, 21.502], [5.674, 1.056, 21.697], [9.385, 0.827, 17.668], [8.439, 2.799, 23.456], [4.308, 8.155, 17.966], [0.749, 2.81, 23.516], [5.625, 10.048, 18.149], [2.891, 8.095, 19.432], [0.682, 6.282, 17.518], [5.567, 6.293, 18.302], [0.747, 9.812, 23.517], [7.146, 4.55, 23.084], [8.355, 8.034, 19.311], [9.581, 9.772, 19.826], [1.486, 1.099, 17.727], [3.707, 5.331, 13.984], [7.076, 6.442, 19.676], [8.394, 4.548, 21.498], [8.439, 9.796, 23.462], [5.674, 4.555, 21.694], [1.896, 8.061, 23.088], [0.424, 1.058, 21.7], [2.904, 1.041, 19.32], [3.144, 8.067, 21.501], [4.14, 4.682, 18.039], [9.295, 2.788, 19.637], [8.394, 1.047, 21.504], [5.674, 8.058, 21.696], [6.637, 4.439, 18.275], [5.308, 2.899, 17.746], [0.422, 8.06, 21.701], [4.558, 2.806, 21.983], [7.145, 8.051, 23.086], [7.289, 2.702, 16.424], [10.488, 6.818, 15.424], [1.894, 1.06, 23.091], [8.444, 6.295, 23.457], [9.81, 2.805, 21.985], [4.246, 2.801, 19.73], [5.998, 2.804, 23.511], [3.19, 9.812, 23.461], [1.305, 4.328, 17.845], [1.659, 2.696, 19.686], [8.269, 4.787, 19.459], [0.442, 9.725, 17.672], [0.278, 2.623, 18.046], [9.805, 2.774, 16.129], [2.878, 8.323, 14.961], [8.263, 0.841, 19.425], [3.145, 4.558, 21.498], [3.195, 6.31, 23.452], [3.192, 2.813, 23.459], [9.812, 6.304, 21.984], [1.787, 6.344, 19.308], [7.219, 10.389, 16.689], [4.319, 6.41, 19.897], [9.808, 9.807, 21.988], [7.143, 1.05, 23.088], [4.324, 9.895, 19.845], [6.001, 6.304, 23.508], [4.562, 6.307, 21.979], [9.57, 6.268, 19.884], [0.424, 4.555, 21.7], [1.87, 8.074, 17.451], [1.78, 9.762, 19.402], [1.899, 4.558, 23.086], [4.557, 9.808, 21.986], [5.996, 9.803, 23.514], [3.145, 1.064, 21.504], [8.519, 0.864, 14.373], [8.35, 1.194, 16.075], [4.991, 6.014, 13.043], [5.265, 9.158, 15.695], [9.314, 4.827, 17.702], [6.868, 7.937, 17.643], [8.524, 3.962, 16.309], [5.358, 7.658, 13.459], [4.248, 1.018, 17.739], [8.846, 6.381, 13.224], [8.172, 5.396, 15.448], [3.871, 4.995, 15.715], [6.536, 1.487, 18.723], [0.47, 9.571, 15.75], [1.008, 8.271, 14.728], [4.396, 8.882, 14.198], [3.398, 7.551, 16.499], [6.982, 8.758, 16.041], [9.828, 7.94, 17.915], [7.07, 9.665, 19.538], [4.898, 6.394, 16.242], [6.464, 5.121, 13.37]]}, "run_times": ["melt and quench of 2 cells with the learned potential PET-MAD, 64 runs (166 atoms): 2,075 to 5,449 s each on 4 vCPUs (AMD EPYC, Intel Xeon).", "r²SCAN relaxation, 128 runs (166 atoms): 101 to 726 s each on 16 vCPUs (AMD EPYC, Intel Xeon).", "HSE06 single point, 4 runs (166 atoms): 355 to 490 s each on 16 vCPUs (AMD EPYC)."]}